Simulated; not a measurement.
{"formula": "CaIrCu", "space_group": "Imma", "property": "Bader charges", "method": {"name": "r²SCAN, with Bader's analysis of the density", "program": "our DFT code", "known_error": "In our tests on over 100 crystals, our DFT code's and VASP's mean charges of an element differed by 0.01 e in the median, and by about 0.3 e at most, in perchlorates, where our DFT code's match a calculation with all the electrons."}, "notes": ["A Bader charge is not an oxidation state: in a salt it's usually smaller, and in an alloy it also counts how the atoms share the space.", "Our own script averages the atoms' charges, and gives any maximum of the density on a bond between two like atoms of a non-metal or metalloid to those atoms.", "Electrons between the atoms, as in an electride, count as an atom's unless the density has a maximum there.", "The values leave out spin–orbit coupling.", "The remaining notes are on the crystal's structure and ground state.", "The magnetic orders were compared without spin–orbit coupling, which is strong on Ir, and can change which is lowest."], "caution": "The crystal's structure or ground state is in some doubt; see the notes after the results.", "structure": {"cell": {"a": 5.209, "b": 5.264, "c": 7.473}, "sites": [["Ca", "4e", 0, 0.25, 0.6301], ["Ir", "4a", 0, 0, 0], ["Cu", "4c", 0.25, 0.25, 0.25]], "relaxed_in": "r²SCAN", "starting_structure": "a calculated one from the Alexandria database"}, "values": {"mean_charges_e": {"Ca": 1.33, "Ir": -1.14, "Cu": -0.2}, "mean_basin_volumes_Å3": {"Ca": 12.6, "Ir": 23.4, "Cu": 15.2}}, "ground_state": {"method": "r²SCAN", "program": "our DFT code", "energy_above_hull_meV_per_atom": 0, "magnetic_order": "ferromagnetic"}, "notes_on_the_results": {"notes": ["The remaining notes are on the crystal's structure and ground state.", "DFT often gives a metal weak moments that the real one lacks, so this one's may not be real.", "Spin–orbit coupling takes the ground state's largest spin moment from 0.34 to 0.22 μB."]}, "run_times": {"this_property": ["Our DFT code, r²SCAN single point with Bader charges (6 atoms, 10×10×10 k-mesh, spin-polarised): 26 s on 16 vCPUs (AMD EPYC)."]}}